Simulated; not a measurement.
{"title": "Cl* → Cl(g), at a surface Al atom on AlAs(110)", "sort": "desorption of a radical", "process": "epitaxy on AlAs from the vapour, or its doping, pretreatment or contamination", "equation": "Cl* → Cl(g)", "surface": "AlAs(110): unreconstructed, and the face of cleavage rather than the usual one of growth. It is clean but for the reacting site. The site is two bonded surface atoms (Al and As), of which the first bears Cl and the second nothing. The step takes place at the first of those two atoms. In the equation, * marks a group on the surface.", "series": [{"series": "desorption of a radical, as the reaction changes (crystal: AlAs; face: (110); cover of the other sites: none; other atom's group: nothing; at a surface Al atom)", "what_changes": "the reaction", "here": "Cl* → Cl(g)"}, {"series": "desorption of a radical, as the crystal changes (reaction: Cl* → Cl(g); face: (110); cover of the other sites: none; other atom's group: nothing)", "what_changes": "the crystal", "here": "AlAs, at a surface Al atom"}, {"series": "desorption of a radical, as the face changes (reaction: Cl* → Cl(g); crystal: AlAs; cover of the other sites: none; other atom's group: nothing)", "what_changes": "the face", "here": "(110), at a surface Al atom"}], "method": {"slab": "The slab has 5 atomic layers, and was built at the bulk's r²SCAN+rVV10 lattice constants. Its lowest layer is held, as is the underside's ending of H. The top's reconstruction and cover were chosen, and weren't tested against others. For this record DFT relaxed all but the 24 held atoms of the slab's 73 (Al₃₀As₃₀H₁₂Cl), in a periodic cell of 12.02 by 11.33 Å at 90° (1.36 nm²) that is 25 Å high.", "dft": "Plane-wave PAW DFT in our DFT code, with a cutoff of 510 eV (around which the plane waves fade out), a 2×2 mesh of k-points shifted from Γ by 0.5 and 0.5 of a step, Gaussian smearing of 0.02 eV and a dipole correction. Each gas is one molecule in a box, at the same cutoff. Structures were converged on r²SCAN+rVV10's own forces, to 0.03 eV/Å unless a doubt says otherwise, by our optimiser, in which a learned potential only chooses the next point. Each energy is then a single point with a search for lower electronic states, magnetic ones included. The values in HSE06-D3(BJ), rev-vdW-DF2, RPBE and ωB97M-V are such single points on r²SCAN+rVV10's structures, and not those methods' own minima or saddles. RPBE has no dispersion term, so can put a state that dispersion binds, as it does a large adsorbed molecule, far too high.", "search": "Where a state's sites or forms were searched, that was done with the potential PET-MAD (PET-MAD-S 1.6, learned from r²SCAN without spin), with D3(BJ) added. DFT relaxed the lowest few, and its lowest is given, passing over any that were seen to have split or swapped atoms. A lower form may exist.", "warnings": "The optimiser's points go through the program's interface for dynamics, which can warn of a trajectory's energy whenever the search jumps to an unrelated structure. A real change of electronic state at a given structure shows against its single point, and is then listed as a doubt."}, "known_errors": ["Too few measurements were found to check this sort of step. Against the measured barrier to methyl's desorption from GaAs(001), whose face and coverage needn't be ours, r²SCAN+rVV10 was 0.37 eV too low (19% of its size). On the same structures the error was 0.26 eV (13%) in HSE06-D3(BJ), 0.36 eV (18%) in rev-vdW-DF2, 0.74 eV (38%) in RPBE.", "On our structures, mostly of non-metals, VASP's single points repeated 133 of r²SCAN+rVV10's barriers to 0.008 eV on average (1% of their mean size), and 159 reaction energies to 0.012 eV (1%). A finer k-mesh moved such values by under 0.01 eV on average (under 1%), and by 0.17 eV at most.", "Energies are electronic ones, extrapolated to no smearing, with no zero-point, thermal or entropy terms and no spin–orbit coupling. They hold for this slab and coverage, and the slab's size wasn't varied for this case."], "values": [{"quantity": "desorption energy", "definition": "The energy that it takes to break the Al–Cl bond and carry the radical to the gas, with the surface relaxed before and after. No path between the two was calculated.", "eV": {"r²SCAN+rVV10": 3.18, "HSE06-D3(BJ)": 3.12, "rev-vdW-DF2": 3.08, "RPBE": 2.71}, "agreement": "The slab's 3 methods with dispersion agree on the sign, and span 0.10 eV, or 3% of r²SCAN+rVV10's value. RPBE, without dispersion, has the same sign as r²SCAN+rVV10."}], "states": {"about": "All of these are r²SCAN+rVV10's, unless a key names another method. An atom's number is its place in the cell, and a bonded neighbour is any atom within about 1.3 times the sum of the covalent radii, which at a saddle can be a mere contact. Atoms' moments are Hirshfeld's. A slab's gap and edges are those of the whole thin slab at its k-points, surface states and underside included, so they aren't the material's own. Those points omit Γ, so they can overstate even the slab's gap, and serve only to compare states. The dipole is the whole cell's, and is positive where its positive end is on top.", "each": [{"state": "the surface before", "formula": "Al₃₀As₃₀H₁₂Cl", "forms_relaxed_by_dft": 2, "bonded_neighbours_Å": {"Al8": "Cl73 2.12, As4 2.43, As20 2.48, As5 2.52", "Cl73": "Al8 2.12"}, "bader_charges_e": {"Al8": 2.2, "Cl73": -0.84}, "moments_muB": {"cell": 1.0, "As5": 0.64}, "gap_eV": {"r²SCAN+rVV10": 0.75, "HSE06-D3(BJ)": 1.19}, "band_edges_from_the_vacuum_eV": {"r²SCAN+rVV10": {"highest_filled": -6.01, "lowest_empty": -5.26}, "HSE06-D3(BJ)": {"highest_filled": -6.21, "lowest_empty": -5.02}}, "dipole_e_Å": -0.14, "positions_Å": "As4 1.97 3.96 15.54; As5 5.96 4.33 15.11; Al8 3.78 5.57 15.38; As20 4.01 6.97 13.34; Cl73 3.94 6.75 17.13"}, {"state": "the surface after", "formula": "Al₃₀As₃₀H₁₂", "forms_relaxed_by_dft": 2, "bonded_neighbours_Å": {"Al8": "As5 2.41, As20 2.41, As4 2.41"}, "bader_charges_e": {"Al8": 1.97}, "gap_eV": {"r²SCAN+rVV10": 1.86, "HSE06-D3(BJ)": 2.21}, "band_edges_from_the_vacuum_eV": {"r²SCAN+rVV10": {"highest_filled": -5.81, "lowest_empty": -3.95}, "HSE06-D3(BJ)": {"highest_filled": -6.01, "lowest_empty": -3.8}}, "dipole_e_Å": 0.06, "positions_Å": "As4 2.01 4.01 15.51; As5 6.01 4.01 15.51; Al8 4.01 5.18 14.85; As20 4.01 7.03 13.29"}, {"state": "Cl in the gas", "formula": "Cl", "bonded_neighbours_Å": {"Cl1": "none"}, "bader_charges_e": {"Cl1": 0.0}, "moments_muB": {"molecule": 1.0, "Cl1": 1.0}}]}, "run_times": ["relaxations with the learned potential PET-MAD and D3(BJ), 2 runs (72 to 73 atoms): 16 to 33 s each on 8 vCPUs (AMD EPYC).", "r²SCAN+rVV10 relaxation in our DFT code, with the learned potential PET-MAD choosing the steps, 4 runs (72 to 73 atoms): 89 to 898 s each on 16 vCPUs (AMD EPYC, Intel Xeon, Intel Xeon 6975P-C).", "r²SCAN+rVV10 single point in our DFT code, with a search for lower electronic states, 4 runs (72 to 73 atoms): 76 to 245 s each on 16 vCPUs (AMD EPYC, Intel Xeon).", "rev-vdW-DF2 single point in our DFT code, with a search for lower electronic states, 2 runs (72 to 73 atoms): 124 to 266 s each on 16 vCPUs (Intel Xeon).", "RPBE single point in our DFT code, with a search for lower electronic states, 2 runs (72 to 73 atoms): 65 to 184 s each on 16 vCPUs (AMD EPYC, Intel Xeon).", "HSE06-D3(BJ) single point in our DFT code, with a search for lower electronic states, 2 runs (72 to 73 atoms): 419 to 778 s each on 16 vCPUs (AMD EPYC, Intel Xeon).", "ωB97M-V single point in our DFT code, with a search for lower electronic states (72 atoms): 5,268 s on 16 vCPUs (Intel Xeon).", "r²SCAN+rVV10 relaxation of a molecule in our DFT code, with the learned potential PET-MAD choosing the steps (1 atoms): 79 s on 8 vCPUs (AMD EPYC).", "r²SCAN+rVV10 single point of a molecule in our DFT code, with a search for lower electronic states (1 atoms): 112 s on 8 vCPUs (AMD EPYC).", "rev-vdW-DF2 single point of a molecule in our DFT code, with a search for lower electronic states (1 atoms): 89 s on 8 vCPUs (AMD EPYC).", "RPBE single point of a molecule in our DFT code, with a search for lower electronic states (1 atoms): 29 s on 8 vCPUs (AMD EPYC).", "HSE06-D3(BJ) single point of a molecule in our DFT code, with a search for lower electronic states (1 atoms): 28 s on 8 vCPUs (AMD EPYC).", "ωB97M-V single point of a molecule in our DFT code, with a search for lower electronic states (1 atoms): 81 s on 8 vCPUs (AMD EPYC)."]}